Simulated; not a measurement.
{"formula": "WRu2Ir", "space_group": "Amm2", "property": "Bader charges", "method": {"name": "r²SCAN, with Bader's analysis of the density", "program": "our DFT code", "known_error": "In our tests on over 100 crystals, our DFT code's and VASP's mean charges of an element differed by 0.01 e in the median, and by about 0.3 e at most, in perchlorates, where our DFT code's match a calculation with all the electrons."}, "notes": ["Sites are numbered by element in the order of the structure's list, and are given only where an element's atoms differ by 0.05 e or more.", "A Bader charge is not an oxidation state: in a salt it's usually smaller, and in an alloy it also counts how the atoms share the space.", "Our own script averages the atoms' charges, and gives any maximum of the density on a bond between two like atoms of a non-metal or metalloid to those atoms.", "Electrons between the atoms, as in an electride, count as an atom's unless the density has a maximum there.", "The values leave out spin–orbit coupling."], "structure": {"cell": {"a": 4.359, "b": 5.466, "c": 9.502}, "sites": [["W", "2a", 0, 0, 0], ["W", "2b", 0.5, 0, 0.3357], ["Ru", "2a", 0, 0, 0.5025], ["Ru", "2b", 0.5, 0, 0.8352], ["Ru", "4d", 0, 0.249, 0.7525], ["Ir", "4e", 0.5, 0.2488, 0.5851]], "relaxed_in": "r²SCAN", "starting_structure": "a calculated one from the Open Quantum Materials Database"}, "values": {"mean_charges_e": {"W": 1.07, "Ru": -0.19, "Ir": -0.69}, "charges_of_unlike_sites_e": {"Ru1": -0.15, "Ru2": -0.16, "Ru3": -0.22}, "mean_basin_volumes_Å3": {"W": 12.7, "Ru": 14.0, "Ir": 16.0}}, "ground_state": {"method": "r²SCAN", "program": "our DFT code", "energy_above_hull_meV_per_atom": 15, "magnetic_order": "none"}, "notes_on_the_results": {"notes": ["The remaining notes are on the crystal's structure and ground state.", "The crystal lies 15 meV per atom above another structure of this formula, one built by analogy with a form of WOs₂Ir, in space group Cmcm."]}, "run_times": {"this_property": ["Our DFT code, r²SCAN single point with Bader charges (8 atoms, 864 k-points): 79 s on 4 vCPUs (Intel Xeon)."]}}